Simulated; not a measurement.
{"formula": "MgSiAs2", "space_group": "I-42d", "property": "core-level binding energy in X-ray photoemission", "of": {"line": "Mg 2p3/2"}, "method": {"name": "HSE06 without the valence electrons' spin–orbit coupling, with a core electron taken out of one atom in a supercell of 64 atoms, and the valence electrons relaxed (ΔSCF)", "program": "dft", "known_error": "In our tests without moments, this calculation in HSE06 missed 25 measured lines of B to Ti by 0.45 eV on average, mostly on the low side."}, "notes": ["The hole leaves the supercell charged. The DFT code adds 0.21 eV for its periodic images, with the electrons' permittivity of 8.6 to 9.0 that it gives in r²SCAN.", "Counted from the valence band's top, an energy tells as much of that top as of the atom's charge, and a spectrum that is counted from the Fermi level would lie higher.", "The energies are the calculation's own, with no measured line to set their scale. In the supercell, the DFT code's search for a lower state of the electrons was off. Satellites, vibrations and surfaces are left out.", "The remaining notes are on the crystal's structure and ground state.", "The gap in r²SCAN is typically 20 to 30% too narrow, by our tests."], "values": {"binding_energy_from_the_valence_band_top_eV": 49.27, "counted_from": "the valence band's top"}, "structure": {"cell": {"a": 5.917, "c": 10.686}, "sites": [["Mg", "4a", 0, 0, 0], ["Si", "4b", 0, 0, 0.5], ["As", "8d", 0.2865, 0.25, 0.125]], "relaxed_in": "r²SCAN", "starting_structure": "a calculated one from the Materials Project"}, "ground_state": {"method": "r²SCAN", "program": "dft", "energy_above_hull_meV_per_atom": 0, "magnetic_order": "none"}, "notes_on_the_results": {"notes": ["The same calculation in plain r²SCAN gives 50.87 eV. Part of that difference is the core's own, and alike in all of the element's crystals."]}, "run_times": {"this_property": ["HSE06 single point (8 atoms, 72 k-points): 23 s on 16 vCPUs (AMD EPYC).", "r²SCAN DFPT permittivity and Born charges with their ground state (8 atoms, 5×5×5 k-mesh, 6×6×6 k-mesh for the field's response in a reduced basis): 72 s on 16 vCPUs (AMD EPYC).", "pydefect, image-charge correction: 3 s on 4 vCPUs (AMD EPYC).", "HSE06 ΔSCF core-level binding energy from a ground state and a spin-polarised core-hole run (64 atoms, 9 k-points): 35 min on 32 vCPUs (Intel Xeon).", "r²SCAN single point (8 atoms, 72 k-points): 7 s on 4 vCPUs (AMD EPYC).", "r²SCAN ΔSCF core-level binding energy from a ground state and a spin-polarised core-hole run (64 atoms, 9 k-points): 68 s on 16 vCPUs (AMD EPYC).", "Together these used 19 vCPU-hours."]}}